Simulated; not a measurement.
{"material": "amorphous SiO₂/largely crystalline HfO₂ with an oxide layer of 75% Te and 25% Zr", "family": "dipole layers between amorphous silica and largely crystalline hafnia", "design": {"dopant": "Te", "codopant": "Zr", "share": 25}, "added_cations_1e14_per_cm2": {"Te": 5.44, "Zr": 1.81}, "method": "Learned potentials made this structure. NEP89 quenched the two films, and PET-MAD relaxed them, and then, with every mass set to 25 u, melted the middle of the stack at 5000 K, held it at 3200 K for 4.5 ps, cooled it to 1400 K in 9 ps and then to 100 K, and relaxed it. r²SCAN at 500 eV (PAW, Γ point, dipole correction) then relaxed it for up to 12 steps, towards 0.12 eV/Å. Atoms tagged 0 stayed where the potentials put them, and those tagged 2 moved as one body. The undoped stacks' and crystalline oxides' values were calculated beforehand in the DFT code, with the same PAW files. A threshold shift is the vacuum step of a blank, which is the same stack with a layer of HfO₂, less this stack's.", "check_against_measurements": "This method missed its check: for six elements, differences between mean shifts were 0.32 V off, where 0.25 was allowed and predicting no change gives 0.44. That supports a large change's direction, and not its size. The other quantities are unchecked. No measured shift was compared for Te. No measured shift was compared for Zr.", "limits": "There is no silicon channel, gate metal or fixed charge, and the layer was put at the interface by hand. The potentials have no explicit long-range electrostatics. PET-MAD's energies favour large dipoles more than r²SCAN's do, so it probably exaggerates differences between layers. The slab's free faces can set its gap. The melt's height is fixed by an assumed volume for each oxide, which the added thickness mostly repeats.", "note": "This is one small glass. Its step scatters from glass to glass by 0.6 to 1.2 V, depending on the layer, so only the mean of many is a prediction. A state's shares are as the DFT code divides it among the atoms, and another division would give other shares.", "zero_of_the_shifts": "The blank only adds HfO₂ to HfO₂, which should shift nothing, yet its vacuum step lies 0.26 ± 0.05 V from that of the stack with no layer, for an unknown cause. So the zero of these shifts is unsure by about that much, and those from the blank were mostly more negative than the measured ones.", "threshold_shift_of_all_cells_V": {"mean": -0.697, "standard_error": 0.067, "cells": 126, "mean_from_the_stack_with_no_layer": -0.439}, "r2SCAN": {"vacuum_step_hafnia_less_silica_eV": -1.638, "slab_gap_eV": 3.148, "highest_filled_state_shares": {"Si": 0.02, "O": 0.95, "Hf": 0.02, "Te": 0.01, "Zr": 0.0}, "lowest_empty_state_shares": {"Si": 0.01, "O": 0.46, "Hf": 0.02, "Te": 0.5, "Zr": 0.02}, "threshold_shift_V": -0.056, "largest_force_left_eV_per_angstrom": 0.069, "dopants": {"Te": {"effective_coordination_number": 3.25, "oxygen_bond_angstrom": 1.919, "share_of_its_oxygens_on_Si": 0.5, "share_of_its_oxygens_on_Hf": 0.22}, "Zr": {"effective_coordination_number": 5.26, "oxygen_bond_angstrom": 2.068, "share_of_its_oxygens_on_Si": 0.36, "share_of_its_oxygens_on_Hf": 0.73}}, "Si_O_Si_bridges": 39, "oxygens_on_one_Si": 18, "O_O_bonds": 0}, "structure_from_the_learned_potentials": {"cell_angstrom": [10.5, 10.5, 30.0], "elements": "Si O O O O O Si O O O O O Si Si O Si O O O Si O O O Si O Si Si Si O O Si Si O Si Si Si O O O Si Si O Si O O Si O O O O O Si O Si O O O O Si O Si O Si O O O O O O O O O O O O O O O Hf Hf O O O O O Hf Hf Hf Hf O O O O O O O Hf O Hf Hf O Hf O Hf Hf O O O O O Hf O O O O O O Hf O O O Hf O O Hf Hf O Hf O O Hf O Hf Hf O Hf O O O O O O Hf Hf O O O Te Zr O O O O O Te O Te Te O Zr O O O Te O O O Te", "tags": "110111110011111110000100100001110110001000001000001010101010001011100111111222121221212111212211212222212221112112122112121111122212212211122211111111111111111111111111", "positions_angstrom": [[10.236, 1.068, 11.541], [3.56, 5.602, 13.066], [5.498, 1.942, 7.891], [5.106, 8.988, 11.926], [9.993, 9.981, 11.203], [3.461, 8.038, 10.054], [2.535, 6.8, 9.514], [2.554, 4.038, 15.16], [8.62, 5.064, 6.791], [3.021, 6.167, 8.097], [6.43, 10.155, 14.019], [7.372, 3.71, 13.164], [4.968, 7.935, 10.678], [8.932, 3.395, 12.762], [5.791, 1.087, 11.766], [10.166, 3.922, 17.631], [9.287, 4.538, 11.633], [2.45, 4.68, 5.888], [6.457, 4.384, 8.12], [3.416, 8.642, 6.352], [3.221, 0.674, 7.531], [8.152, 5.79, 9.476], [1.993, 8.897, 7.148], [6.089, 3.212, 7.068], [6.474, 7.253, 19.083], [8.752, 9.887, 7.413], [2.376, 6.126, 6.582], [6.188, 8.374, 7.903], [5.011, 3.895, 6.065], [4.566, 3.685, 11.455], [3.96, 5.213, 11.523], [4.426, 2.026, 11.561], [9.232, 0.253, 6.114], [8.512, 5.896, 11.083], [6.217, 3.138, 16.766], [0.744, 7.982, 7.674], [3.233, 3.182, 7.884], [9.786, 8.64, 7.586], [1.083, 7.481, 9.204], [7.53, 5.58, 7.907], [8.826, 3.444, 6.692], [0.48, 1.343, 7.731], [0.002, 1.269, 6.171], [3.533, 9.895, 5.322], [2.67, 5.57, 10.564], [3.462, 3.5, 6.284], [7.404, 2.807, 6.221], [4.726, 8.61, 7.285], [8.807, 0.345, 8.732], [3.287, 2.171, 5.377], [4.843, 2.613, 16.15], [3.953, 1.818, 8.432], [1.059, 1.073, 12.442], [2.821, 0.724, 5.924], [7.419, 6.219, 12.246], [9.991, 2.781, 5.764], [9.722, 3.314, 14.182], [9.069, 2.975, 8.234], [6.234, 10.129, 12.408], [6.768, 6.92, 7.485], [9.789, 1.638, 8.791], [0.836, 6.633, 6.744], [10.057, 2.025, 15.192], [7.237, 9.408, 7.239], [3.872, 1.603, 10.039], [0.03, 1.842, 10.176], [5.166, 10.075, 16.481], [3.229, 7.18, 5.671], [1.272, 0.677, 5.41], [8.995, 1.868, 12.19], [10.188, 5.328, 16.847], [6.037, 8.377, 9.525], [8.848, 5.409, 20.897], [7.553, 5.986, 17.165], [1.208, 0.058, 19.017], [10.01, 5.403, 24.629], [1.953, 5.408, 24.668], [7.521, 3.66, 22.86], [2.964, 2.1, 15.423], [0.805, 0.153, 24.249], [6.194, 8.947, 20.816], [10.048, 3.652, 22.672], [1.954, 8.902, 24.668], [1.203, 7.133, 18.993], [4.755, 5.414, 24.61], [2.456, 1.734, 19.15], [3.386, 8.907, 23.134], [10.239, 3.677, 20.592], [2.405, 8.878, 19.268], [2.625, 8.877, 17.141], [4.756, 1.914, 24.612], [0.931, 8.877, 20.8], [10.047, 7.154, 22.672], [4.796, 7.159, 22.652], [0.927, 5.37, 20.843], [8.955, 0.222, 19.059], [8.638, 5.41, 23.156], [0.914, 3.924, 18.686], [8.638, 1.91, 23.156], [0.806, 7.155, 24.251], [7.524, 7.162, 22.861], [6.046, 0.162, 24.244], [4.755, 8.912, 24.608], [7.636, 1.793, 19.162], [0.807, 3.654, 24.251], [2.267, 0.154, 22.85], [4.795, 3.658, 22.656], [0.909, 2.015, 20.572], [8.904, 8.872, 20.93], [3.635, 5.416, 21.047], [6.048, 3.661, 24.243], [8.865, 2.034, 20.932], [2.435, 1.884, 17.23], [7.195, 5.412, 24.673], [3.678, 1.891, 21.004], [2.27, 3.658, 22.854], [10.011, 8.91, 24.628], [7.64, 8.951, 19.25], [8.956, 3.755, 18.808], [1.957, 1.904, 24.668], [6.475, 0.127, 19.006], [6.048, 7.162, 24.241], [6.11, 5.286, 20.59], [3.657, 8.868, 20.976], [5.058, 7.199, 20.554], [7.538, 5.526, 19.181], [5.07, 6.349, 11.085], [3.387, 1.907, 23.136], [7.198, 1.914, 24.678], [7.52, 0.164, 22.862], [4.905, 3.632, 20.522], [7.195, 8.913, 24.674], [3.386, 5.409, 23.136], [5.076, 0.16, 20.55], [2.267, 7.157, 22.849], [8.638, 8.913, 23.155], [7.179, 1.788, 17.05], [3.716, 0.112, 19.11], [8.486, 6.271, 14.69], [4.794, 0.16, 22.655], [10.015, 1.904, 24.625], [10.046, 0.15, 22.669], [10.311, 7.178, 20.521], [10.346, 0.155, 20.513], [6.326, 3.725, 18.372], [3.484, 3.689, 19.114], [7.607, 9.518, 11.764], [1.779, 5.046, 13.748], [7.219, 0.032, 15.888], [0.953, 8.929, 13.282], [3.51, 1.608, 12.836], [9.49, 7.28, 11.185], [1.062, 1.593, 14.946], [8.94, 0.839, 15.126], [9.027, 6.903, 16.57], [6.185, 2.038, 20.554], [6.891, 5.312, 14.093], [2.311, 10.178, 12.784], [3.055, 10.37, 14.693], [2.396, 5.473, 19.414], [1.448, 3.848, 12.451], [7.813, 9.005, 17.005], [9.018, 7.177, 18.895], [9.275, 8.714, 12.433], [6.958, 4.074, 15.68], [9.985, 2.654, 16.71], [3.705, 7.074, 19.067], [3.884, 8.942, 15.802]]}, "structure_after_r2SCAN": {"cell_angstrom": [10.5, 10.5, 30.0], "elements": "Si O O O O O Si O O O O O Si Si O Si O O O Si O O O Si O Si Si Si O O Si Si O Si Si Si O O O Si Si O Si O O Si O O O O O Si O Si O O O O Si O Si O Si O O O O O O O O O O O O O O O Hf Hf O O O O O Hf Hf Hf Hf O O O O O O O Hf O Hf Hf O Hf O Hf Hf O O O O O Hf O O O O O O Hf O O O Hf O O Hf Hf O Hf O O Hf O Hf Hf O Hf O O O O O O Hf Hf O O O Te Zr O O O O O Te O Te Te O Zr O O O Te O O O Te", "tags": "110111110011111110000100100001110110001000001000001010101010001011100111111222121221212111212211212222212221112112122112121111122212212211122211111111111111111111111111", "positions_angstrom": [[10.187, 1.185, 11.53], [3.416, 5.545, 13.007], [5.498, 1.942, 7.891], [5.031, 8.99, 11.861], [9.881, 10.121, 11.168], [3.426, 8.034, 10.015], [2.497, 6.799, 9.494], [2.068, 4.323, 15.066], [8.62, 5.064, 6.791], [3.021, 6.167, 8.097], [6.236, 10.185, 13.897], [7.223, 3.924, 12.884], [4.929, 7.917, 10.636], [8.799, 3.567, 12.627], [5.734, 1.115, 11.671], [9.731, 4.227, 17.365], [9.301, 4.72, 11.577], [2.45, 4.68, 5.888], [6.457, 4.384, 8.12], [3.416, 8.642, 6.352], [3.221, 0.674, 7.531], [8.198, 5.852, 9.403], [1.993, 8.897, 7.148], [6.089, 3.212, 7.068], [5.988, 7.607, 18.795], [8.752, 9.887, 7.413], [2.376, 6.126, 6.582], [6.188, 8.374, 7.903], [5.011, 3.895, 6.065], [4.533, 3.713, 11.366], [3.884, 5.204, 11.476], [4.378, 2.068, 11.52], [9.232, 0.253, 6.114], [8.532, 6.051, 10.98], [5.909, 3.483, 16.382], [0.744, 7.982, 7.674], [3.233, 3.182, 7.884], [9.786, 8.64, 7.586], [1.054, 7.479, 9.2], [7.53, 5.58, 7.907], [8.826, 3.444, 6.692], [0.48, 1.343, 7.731], [0.002, 1.269, 6.171], [3.533, 9.895, 5.322], [2.58, 5.571, 10.547], [3.462, 3.5, 6.284], [7.404, 2.807, 6.221], [4.726, 8.61, 7.285], [8.807, 0.345, 8.732], [3.287, 2.171, 5.377], [4.573, 3.058, 15.624], [3.953, 1.818, 8.432], [0.983, 1.07, 12.468], [2.821, 0.724, 5.924], [7.38, 6.431, 12.048], [9.991, 2.781, 5.764], [9.505, 3.551, 14.08], [9.069, 2.975, 8.234], [6.146, 10.151, 12.29], [6.768, 6.92, 7.485], [9.789, 1.638, 8.791], [0.836, 6.633, 6.744], [9.766, 2.227, 15.066], [7.237, 9.408, 7.239], [3.811, 1.601, 10.024], [0.052, 1.901, 10.155], [4.776, 10.435, 16.234], [3.229, 7.18, 5.671], [1.272, 0.677, 5.41], [8.939, 2.03, 12.103], [9.753, 5.623, 16.578], [6.025, 8.362, 9.52], [8.316, 5.776, 20.586], [7.105, 6.374, 16.842], [0.713, 0.46, 18.675], [9.461, 5.777, 24.306], [1.404, 5.783, 24.345], [6.972, 4.035, 22.537], [2.676, 2.387, 15.06], [0.256, 0.528, 23.926], [5.658, 9.306, 20.514], [9.498, 4.027, 22.349], [1.405, 9.277, 24.345], [0.697, 7.507, 18.681], [4.206, 5.789, 24.287], [1.979, 2.106, 18.807], [2.836, 9.282, 22.811], [9.745, 4.038, 20.297], [1.892, 9.259, 18.957], [2.211, 9.24, 16.868], [4.207, 2.288, 24.289], [0.403, 9.266, 20.465], [9.498, 7.529, 22.349], [4.247, 7.534, 22.328], [0.412, 5.738, 20.51], [8.461, 0.591, 18.747], [8.089, 5.785, 22.833], [0.489, 4.215, 18.402], [8.089, 2.285, 22.833], [0.256, 7.53, 23.928], [6.974, 7.537, 22.538], [5.497, 0.537, 23.921], [4.206, 9.286, 24.285], [7.131, 2.157, 18.865], [0.258, 4.029, 23.928], [1.718, 0.529, 22.527], [4.246, 4.032, 22.332], [0.392, 2.378, 20.28], [8.383, 9.222, 20.624], [3.102, 5.803, 20.728], [5.499, 4.036, 23.92], [8.334, 2.406, 20.621], [2.331, 2.157, 16.914], [6.646, 5.787, 24.35], [3.137, 2.263, 20.672], [1.721, 4.032, 22.53], [9.461, 9.285, 24.305], [7.133, 9.303, 18.976], [8.507, 4.123, 18.511], [1.408, 2.278, 24.345], [5.99, 0.485, 18.721], [5.499, 7.537, 23.917], [5.58, 5.631, 20.236], [3.122, 9.214, 20.661], [4.539, 7.556, 20.233], [7.029, 5.862, 18.846], [4.999, 6.339, 11.067], [2.838, 2.282, 22.813], [6.649, 2.288, 24.355], [6.97, 0.538, 22.539], [4.367, 4.005, 20.233], [6.646, 9.288, 24.351], [2.837, 5.784, 22.813], [4.569, 0.531, 20.24], [1.718, 7.532, 22.526], [8.088, 9.288, 22.832], [6.766, 2.099, 16.757], [3.221, 0.46, 18.821], [8.216, 6.584, 14.462], [4.245, 0.535, 22.332], [9.466, 2.279, 24.302], [9.497, 0.525, 22.346], [9.808, 7.54, 20.215], [9.846, 0.546, 20.187], [5.928, 4.09, 17.97], [3.015, 4.086, 18.788], [7.534, 9.556, 11.696], [1.532, 5.16, 13.473], [6.889, 0.3, 15.692], [0.945, 8.832, 12.952], [3.467, 1.707, 12.801], [9.498, 7.424, 11.078], [0.76, 1.766, 14.846], [8.631, 1.069, 14.944], [8.649, 7.24, 16.351], [5.647, 2.427, 20.212], [6.72, 5.539, 13.816], [2.226, 10.159, 12.558], [2.711, 10.422, 14.452], [1.897, 5.846, 19.076], [1.391, 3.717, 12.422], [7.412, 9.274, 16.801], [8.541, 7.492, 18.584], [9.219, 8.803, 12.351], [6.865, 4.335, 15.388], [9.622, 2.873, 16.563], [3.217, 7.433, 18.726], [3.586, 9.16, 15.667]]}, "run_times": ["melt and quench of 2 cells with the learned potential PET-MAD, 64 runs (168 atoms): 2,189 to 7,628 s each on 4 vCPUs (AMD EPYC, Intel Xeon).", "r²SCAN relaxation, 128 runs (168 atoms): 124 to 956 s each on 16 vCPUs (AMD EPYC, Intel Xeon).", "HSE06 single point, 3 runs (168 atoms): 392 to 545 s each on 16 vCPUs (AMD EPYC)."]}